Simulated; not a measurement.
{"formula": "Fr2LiPuBr6", "space_group": "Fm-3m", "property": "electric field gradients and quadrupole couplings", "method": {"name": "r²SCAN+U (U = 1 eV on Pu)", "program": "dft", "known_error": "In our tests on 74 crystals, none a known magnet or with a U, 83 quadrupole couplings lay typically 10% from the measured ones, but small ones can be far off, and in four salts with nearly degenerate d orbitals Fe's Mössbauer splittings were mostly 1.6 to 3 times too large."}, "notes": ["The gradients are for atoms at rest. Vzz is the tensor's principal value of largest size. A coupling is the size of eQVzz/h, for the isotope's tabulated quadrupole moment Q (Stone, IAEA, INDC(NDS)-0833, 2021).", "Spin–orbit coupling is left out, which can move the gradients at and beside Pu. In our tests it moved some heavy elements' by next to nothing, and Bi's in Bi₂Se₃ by over half.", "We haven't compared a gradient at Fr with measurement, so the known error doesn't cover it.", "The remaining notes are on the crystal's structure and ground state.", "Nearly all the compounds of Fr from which the hull is built are copies of like elements' compounds, so a missing competing phase is likelier than usual.", "With spin–orbit coupling a gap in r²SCAN+U is usually too narrow, so it needn't be nearer the real one than the gap without.", "r²SCAN+U can choose the wrong magnetic order, or give one to a crystal that really has none."], "caution": "The crystal's structure or ground state is in some doubt; see the notes after the results.", "values": {"sites": {"Fr": {"Vzz_1e21_V_per_m2": -0.044, "asymmetry": 0.0}, "Li": {"Vzz_1e21_V_per_m2": -0.015, "asymmetry": 0.0, "isotope": "7Li", "quadrupole_coupling_size_MHz": 0.014, "highest_NQR_line_MHz": 0.007}, "Pu": {"Vzz_1e21_V_per_m2": null}, "Br": {"Vzz_1e21_V_per_m2": 10.3, "asymmetry": 0.04, "Vzz_axis": "along ⟨100⟩ (along its bonds to Li and Pu)", "isotope": "79Br", "quadrupole_coupling_size_MHz": 76.9, "highest_NQR_line_MHz": 38.5}}}, "structure": {"cell": {"a": 11.281}, "sites": [["Fr", "8c", 0.25, 0.25, 0.25], ["Li", "4a", 0, 0, 0], ["Pu", "4b", 0.5, 0.5, 0.5], ["Br", "24e", 0.2455, 0, 0]], "relaxed_in": "r²SCAN+U (U = 1 eV on Pu)", "starting_structure": "a guess, made by putting other elements into another crystal's structure, with its cell estimated from like compounds, by learned potentials and a fit to DFT's volumes"}, "ground_state": {"method": "r²SCAN+U", "program": "dft", "energy_above_hull_meV_per_atom": 0, "magnetic_order": "ferromagnetic", "kind_of_order_is_decided_in_this_method": false}, "notes_on_the_results": {"notes": ["In 10²¹ V/m², Vzz comes out as +4.86 (asymmetry 0.00) at Pu. That isn't given as a value, since the f shell may be partly filled, and this calculation can't be relied on for which of its orbitals are filled.", "Among the atoms of Br, Vzz lies along 3 different directions.", "By Löwdin's projections, Br's p orbital along the axis of Vzz holds 1.78 electrons, and the two across it 1.88 each on average. These counts move charge from anions to cations, so they compare only between sites with like neighbours, and to about 0.03 electron. In our tests an imbalance of under 0.2 electron followed the gradient poorly.", "The gradients are those of the magnetic state, whose order, uneven filling of the orbitals or slight distortion can give a site a gradient or an asymmetry that the structure's symmetry forbids. Where it makes a site's atoms differ, the largest is given. Vzz runs from +8.0 to +10.3 at Br. An NQR line leaves out the hyperfine field of that order, which would split it.", "The remaining notes are on the crystal's structure and ground state.", "The ground state's moments on plutonium are the spins alone, without the orbital moments that spin–orbit coupling brings. The real moments on plutonium, and their order, may be quite different, or they may vanish.", "The magnetic order is undecided, since the lowest states are too close to rank with confidence. The spins lie 8.0 Å or more apart and hardly couple, so they would be paramagnetic at all but the lowest temperatures.", "An order of the f orbitals shifts atoms by up to 0.02 Å, which is averaged out in the structure that is given.", "The electrons with a U may settle in several states, and this is the lowest that a search found in this cell."]}, "run_times": {"this_property": ["r²SCAN+U single point with electric field gradients (10 atoms, 128 k-points, spin-polarised): 2.4 min on 4 vCPUs (Intel Xeon).", "r²SCAN+U single point (10 atoms, 128 k-points, spin-polarised): 79 s on 4 vCPUs (Intel Xeon).", "Together these used 15 vCPU-minutes."]}}